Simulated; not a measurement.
{"formula": "CsNa2CrS4", "space_group": "I-42m", "property": "band gap", "method": {"name": "HSE06, without phonons or spin–orbit coupling", "program": "dft", "known_error": "In our tests on 44 magnetic insulators of 3d metals, HSE06 missed the measured gap, mostly an edge of absorption, by 0.7 eV on average, and was usually too wide."}, "notes": ["Whether the gap is direct is judged in the zone of the magnetic cell, which is twice as large as the crystal's primitive cell and folds its bands.", "HSE06 can open a false gap in a magnetic chalcogenide, pnictide or intermetallic compound of V, Cr, Fe, Co or Ni that is really a metal, or make a real gap far too wide: in one of our tests three times the measured one.", "The remaining notes are on the crystal's structure and ground state.", "r²SCAN+rVV10 can choose the wrong magnetic order, or give one to a crystal that really has none."], "caution": "The crystal's structure or ground state is in some doubt; see the notes after the results.", "values": {"band_gap_eV": 1.52, "gap_type": "indirect", "least_direct_gap_eV": 1.64}, "structure": {"cell": {"a": 7.101, "c": 8.597}, "sites": [["Cs", "2a", 0, 0, 0], ["Na", "4d", 0, 0.5, 0.25], ["Cr", "2b", 0, 0, 0.5], ["S", "8i", 0.173, 0.173, 0.3579]], "relaxed_in": "r²SCAN+rVV10", "starting_structure": "a calculated one from the Alexandria database"}, "ground_state": {"method": "r²SCAN+rVV10", "program": "dft", "energy_above_hull_meV_per_atom": 146, "band_gap_eV": 0.24, "magnetic_order": "antiferromagnetic"}, "notes_on_the_results": {"notes": ["The remaining notes are on the crystal's structure and ground state.", "Calculated moments can open a gap as narrow as this crystal's in one that is really a metal, as r²SCAN's do in TaSe₂, though a real gap may also be wider."]}, "run_times": {"this_property": ["HSE06 single point with band energies (16 atoms, 3×3×3 k-mesh, bands at 5 k-points, spin-polarised): 86 s on 16 vCPUs (Intel Xeon)."]}}